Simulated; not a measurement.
{"formula": "Ca2SiB2O7", "space_group": "P-42_1m", "property": "effective masses", "method": {"name": "r²SCAN without spin–orbit coupling or phonons, as the bare bands' conductivity masses, averaged over each edge's carriers at 300 K", "program": "The DFT code and BoltzTraP2 26.3.1"}, "notes": ["A carrier's mass is the harmonic mean over directions.", "The distance to the next band is the least at one k-point, among the states within 0.1 eV of the edge.", "The remaining notes are on the crystal's structure and ground state.", "The gap in r²SCAN is typically 20 to 30% too narrow, by our tests."], "caution": "Some of these results are doubtful; see the notes after them.", "structure": {"cell": {"a": 7.103, "c": 4.806}, "sites": [["Ca", "4e", 0.1604, 0.6604, 0.4895], ["Si", "2a", 0, 0, 0], ["B", "4e", 0.3671, 0.8671, 0.038], ["O", "2c", 0, 0.5, 0.8414], ["O", "4e", 0.3559, 0.8559, 0.7513], ["O", "8f", 0.0788, 0.1764, 0.8132]], "relaxed_in": "r²SCAN", "starting_structure": "a measured one from the Crystallography Open Database"}, "values": {"electron_mass_mₑ": 0.61, "electron_masses_by_direction_mₑ": {"in the ab plane": 0.54, "along c": 0.84}, "electron_density_of_states_mass_mₑ": 0.61, "effective_density_of_conduction_states_at_300_K_per_cm3": 1.2e+19, "conduction_bottom_at": "Γ", "distance_to_the_next_conduction_band_eV": 0.48, "hole_mass_mₑ": 7.4, "hole_masses_by_direction_mₑ": {"in the ab plane": 6.5, "along c": 9.9}, "hole_density_of_states_mass_mₑ": 16, "effective_density_of_valence_states_at_300_K_per_cm3": 1.6e+21, "valence_top_at": "M", "distance_to_the_next_valence_band_eV": 0.0}, "ground_state": {"method": "r²SCAN", "program": "dft", "energy_above_hull_meV_per_atom": 0, "magnetic_order": "none"}, "notes_on_the_results": {"notes": ["Two bands meet at the valence top.", "HSE06 puts the valence top at Z, so the holes' masses may differ from these."], "on_the_method": {"known_error": "We have no test on bands as narrow as its holes', whose masses depend strongly on the functional, and whose real carriers often hop as small polarons, while in our tests the electrons' masses of 12 semiconductors were 8% off HSE06's."}}, "run_times": {"this_property": ["r²SCAN single point with band energies, 2 runs (24 atoms, 48 k-points): 14 s (bands at 1 k-point) and 26 s (bands at 33 k-points) on 4 vCPUs (AMD EPYC).", "r²SCAN single point with band energies, 4 runs (24 atoms, 48 k-points): from 29 s (bands at 180 k-points) to 51 s (bands at 172 k-points) on 16 vCPUs, summing to 2.4 min.", "BoltzTraP2, band interpolation and Boltzmann transport (24 atoms, 8 bands, 345 irreducible k-points): 5 s on 4 vCPUs (Intel Xeon).", "Together these used 41 vCPU-minutes."]}}